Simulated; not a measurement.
{"formula": "PtAu6In", "space_group": "Amm2", "property": "Mössbauer parameters", "of": {"nucleus": "197Au"}, "method": {"name": "r²SCAN", "program": "dft", "known_error": "Those of linear gold(I) were 11 to 38% too small, and those of square-planar gold(III) up to 1.9 mm/s off, most of all where the measured one is near zero."}, "notes": ["Spin–orbit coupling is left out, which can move the gradients at and beside Pt, Au and In. In our tests it moved some heavy elements' by next to nothing, and Bi's in Bi₂Se₃ by over half."], "structure": {"cell": {"a": 4.821, "b": 5.857, "c": 9.949}, "sites": [["Pt", "2a", 0, 0, 0], ["Au", "2a", 0, 0, 0.4943], ["Au", "2b", 0.5, 0, 0.6558], ["Au", "4d", 0, 0.2462, 0.7471], ["Au", "4e", 0.5, 0.2497, 0.4048], ["In", "2b", 0.5, 0, 0.1503]], "relaxed_in": "r²SCAN", "starting_structure": "a calculated one from the Alexandria database"}, "values": {"sites": {"Au1": {"isomer_shift_mm_per_s": null, "quadrupole_splitting_mm_per_s": -0.57, "Vzz_1e21_V_per_m2": -5.37, "asymmetry": 0.22, "Vzz_axis": "along b (towards a neighbouring Pt)"}, "Au2": {"isomer_shift_mm_per_s": null, "quadrupole_splitting_mm_per_s": 1.09, "Vzz_1e21_V_per_m2": 9.88, "asymmetry": 0.52, "Vzz_axis": "along b (towards a neighbouring In)"}, "Au3": {"isomer_shift_mm_per_s": null, "quadrupole_splitting_mm_per_s": -0.93, "Vzz_1e21_V_per_m2": -8.28, "asymmetry": 0.62, "Vzz_axis": "towards a neighbouring Pt"}, "Au4": {"isomer_shift_mm_per_s": null, "quadrupole_splitting_mm_per_s": 1.04, "Vzz_1e21_V_per_m2": 9.79, "asymmetry": 0.15, "Vzz_axis": "towards a neighbouring In"}}}, "ground_state": {"method": "r²SCAN", "program": "dft", "energy_above_hull_meV_per_atom": 65, "magnetic_order": "none"}, "notes_on_the_results": {"notes": ["The parameters are for atoms at rest. Velocities are for the γ ray of 77.3 keV. The splitting has the sign of eQVzz, for the ground level's tabulated quadrupole moment Q of +547 mb (Stone, IAEA, INDC(NDS)-0833, 2021). A site's number counts its element's sites in the structure's order.", "At Au1 the isomer shift comes out as −1.26 mm/s.", "At Au2 the isomer shift comes out as −0.29 mm/s.", "At Au3 the isomer shift comes out as −0.39 mm/s.", "At Au4 the isomer shift comes out as −0.31 mm/s.", "By Löwdin's projections in the DFT code, Au2's d orbitals hold 9.74 electrons, and dxy + dx²−y² − (dxz + dyz)/2 − dz² is +0.04, with z along the axis of Vzz; Au3's d orbitals hold 9.73 electrons, and dxy + dx²−y² − (dxz + dyz)/2 − dz² is +0.02, with z along the axis of Vzz; Au4's d orbitals hold 9.74 electrons, and dxy + dx²−y² − (dxz + dyz)/2 − dz² is +0.04, with z along the axis of Vzz. These counts move charge from anions to cations, so they compare only between sites with like neighbours, and to about 0.03 electron. A positive imbalance makes Vzz more positive, but uneven p orbitals, which aren't counted, often outweigh it.", "The isomer shift is against a source in Pt, from the density at the nucleus by a straight line that is fitted to the measured shifts of 12 sites. It misses those by nearly a fifth of their range, so the shift isn't given as a value."]}, "run_times": {"this_property": ["r²SCAN single point with electric field gradients (8 atoms, 2,880 k-points): 1.8 min on 4 vCPUs (Intel Xeon).", "r²SCAN single point with electric field gradients on a coarser k-mesh as a check (8 atoms, 1,344 k-points): 2.1 min on 4 vCPUs (Intel Xeon).", "r²SCAN single point (8 atoms, 600 k-points): 70 s on 4 vCPUs (Intel Xeon).", "Together these used 20 vCPU-minutes."]}}